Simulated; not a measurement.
{"formula": "Sr2MnAlO5", "space_group": "Ima2", "property": "spontaneous polarisation and its reversal", "method": {"name": "r²SCAN+U (U = 1.7 eV on Mn), by the Berry phase along a path from a relaxed non-polar structure, at 0 K", "program": "The DFT code, with our own scripts for that structure, the path, the branch and the barrier", "known_error": "In our tests on 22 ferroelectric phases, the polarisation at 0 K was typically 28% from the one measured at finite temperature and usually too high, by half or more in all five with barriers under 5 meV per atom. At worst it was 6.6 times the measured one in SrBi₂Ta₂O₉ and 3.5 times in Sn₂P₂S₆, or 1.9 and 2.3 times other published values, which we took up only after seeing those misses. No measurement tests the barrier or the field."}, "notes": ["The polarisation is the change from the reference, a non-polar structure halfway to the reversed crystal, on the one branch that the Berry phase follows over 6 points of a path from there to the crystal, which are interpolated and not relaxed. It is the charge that this route carries, and one that moves other atoms, or turns whole molecules, can give another size or the opposite sign.", "The reference is the top of the path. Another route could be easier.", "References were sought only in the crystal's primitive cell. An antipolar order that needs a larger cell wasn't tried, and could lie far lower, even below the crystal.", "The remaining notes are on the crystal's structure and ground state.", "In our tests on oxides, the gap in r²SCAN with a U missed measured ones by 0.5 eV on average, and was about as often too wide as too narrow.", "r²SCAN+U can choose the wrong magnetic order, or give one to a crystal that really has none."], "caution": "Some of these results are doubtful; see the notes after them.", "values": {"spontaneous_polarisation_μC_per_cm2": 2.3, "switching_barrier_upper_bound_meV_per_atom": 15.7, "polar_well_depth_upper_bound_meV_per_atom": null, "ideal_switching_field_upper_bound_MV_per_cm": null, "its_components_along_the_axes_μC_per_cm2": {"c": -2.3}, "quanta_between_branches_μC_per_cm2": {"c": 36.4}, "shifts_along_the_polarisation_Å": {"Sr": 0.06, "Mn": 0.08, "Al": -0.11, "O1": -0.48, "O2": 0.08, "O3": 0.17}, "reference_band_gap_eV": 1.27, "reference_energy_above_the_crystal_meV_per_atom": null, "reference_structure": {"space_group": "Imma", "cell": {"a": 5.445, "b": 15.41, "c": 5.585}, "sites": [["Sr", "8h", 0, 0.1178, 0.5025], ["Mn", "4a", 0, 0, 0], ["Al", "4e", 0, 0.25, 0.0559], ["O", "4c", 0.25, 0.25, 0.25], ["O", "8g", 0.25, 0.0102, 0.25], ["O", "8h", 0, 0.1482, 0.9235]]}}, "structure": {"cell": {"a": 15.853, "b": 5.549, "c": 5.356}, "sites": [["Sr", "8c", 0.1144, 0.0157, 0], ["Mn", "4a", 0, 0, 0.4969], ["Al", "4b", 0.25, 0.5732, 0.0316], ["O", "4b", 0.25, 0.657, 0.3524], ["O", "8c", 0.0065, 0.7481, 0.248], ["O", "8c", 0.15, 0.0531, 0.4809]], "relaxed_in": "r²SCAN+U (U = 1.7 eV on Mn)", "starting_structure": "a guess, made by putting other elements into another crystal's structure, and relaxing or resizing it with learned potentials"}, "ground_state": {"method": "r²SCAN+U", "program": "dft", "energy_above_hull_meV_per_atom": 3, "magnetic_order": "antiferromagnetic"}, "notes_on_the_results": {"notes": ["Relaxed with its symmetry held, the reference came out 15.7 meV per atom above the crystal. It is given with its own axes, origin and order of sites.", "The shifts of the crystal's sites run from the reference to the crystal, and are measured from the mean of the O atoms. The largest shift in any direction is 0.71 Å, of O.", "The ideal field, which is too unsure to be given as a value, came out as 136 MV/cm, from the path's steepest slope of the energy against the polarisation, with the whole crystal turning over at once. Real crystals switch at far lower fields, by moving the walls between domains, if they don't break down first.", "The path has a gap at every point that was calculated.", "Another reference, in space group Imma, lies 110 meV per atom above the crystal. Its unrelaxed path's barrier is 110 meV per atom. By that route the polarisation would be 34.2 μC/cm² along +c, since other atoms end in other places, and so more or less charge is carried across the crystal.", "Another reference, in space group P4/mmm, lies 285 meV per atom above the crystal. Its unrelaxed path's barrier is 285 meV per atom. By that route the polarisation would be 34.2 μC/cm² along +c, since other atoms end in other places, and so more or less charge is carried across the crystal.", "With a U this crystal's electrons have several states, which weren't searched again in the reference. That could therefore lie lower, so its energy, the well's depth and the field aren't given as values. Where a reference slides back into the crystal, it is relaxed again from a symmetric filling of the orbitals, which can leave it tens of meV per atom too high.", "The remaining notes are on the crystal's structure and ground state.", "Against the structure on which the magnetic orders were first compared, the lowest one's relaxation strains the crystal by up to 2.3% and shifts atoms by up to 0.07 Å."]}, "run_times": {"this_property": ["r²SCAN+U relaxation, 4 runs (18 atoms, 36 k-points, spin-polarised): from 11 s (8 steps) to 27 s (7 steps) on 16 vCPUs, summing to 65 s.", "r²SCAN+U single point, 2 runs (18 atoms, spin-polarised): 24 s (200 k-points) and 25 s (147 k-points) on 16 vCPUs (Intel Xeon).", "r²SCAN+U single point (18 atoms, 147 k-points, spin-polarised): 32 s on 4 vCPUs (Intel Xeon).", "r²SCAN+U single point with band energies, 6 runs (18 atoms, spin-polarised): from 11 s (147 k-points, bands at 11 k-points) to 27 s (200 k-points, bands at 88 k-points) on 16 vCPUs, summing to 1.9 min.", "r²SCAN+U single point with band energies (18 atoms, 147 k-points, bands at 5 k-points, spin-polarised): 34 s on 4 vCPUs (Intel Xeon).", "r²SCAN+U single point with Berry-phase polarisation, 16 runs (18 atoms, 5×5×5 k-mesh, spin-polarised): 11 to 29 s each on 16 vCPUs, summing to 4.8 min.", "r²SCAN+U single point with Berry-phase polarisation (18 atoms, 5×5×5 k-mesh, spin-polarised): 26 s on 4 vCPUs (AMD EPYC).", "Together these used 2.4 vCPU-hours."]}}